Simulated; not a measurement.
{"formula": "Ba3Ru2O7", "space_group": "I4/mmm", "property": "orbital make-up of the electronic states", "method": {"name": "r²SCAN, with Löwdin's projections of the states", "program": "our DFT code", "known_error": "In our tests on 61 crystals, our DFT code and VASP agreed within 0.05 eV on a centre and 1 point on a share nine times in ten, but another choice of orbitals often changes a share by 10 to 60% of itself, and typically moves a centre by 0.1 eV, or by 0.3 for an early metal's d and 0.7 for a metal's p."}, "notes": ["Our DFT code projects the states on free atoms' orbitals, made orthogonal by Löwdin's method, and our own script averages over energy, so counts and shares are approximate.", "A shell's centre is the mean energy of the middle 80% of its filled states, over all its element's atoms, and its marks are the means around their 10% and 90% points. Its count includes its share of the bonds, so a formally empty shell has one too.", "What a shell has below the lowest energy that is counted, as in the 2s bands of N, O and F, is left out, so its count can be short.", "Energies are from the Fermi level, and states are counted down to −12 eV, or −17 for Ba 5p. A shell may have gaps between its marks, so its centre is a mean and needn't be a level. Weight in a distant band can pull a mark far out, and the centre too.", "Densities of states are of both spins, and are converged to about 5%, except beside narrow peaks and in dips. Those at the Fermi level are averaged over about 0.1 eV, so beside a steep edge they take in its tail.", "The rest of the states lies in shells that aren't named, such as most elements' outer s, or in no orbital, as between the atoms. Most metals' empty p shells aren't projected on, so their neighbours' counts and shares take in part of that weight.", "The empty d shell of Ba is projected on for the shares, and not for the counts.", "The d shell of Ba is wide enough to take in part of the neighbours' states, so its weight at the Fermi level can be too high.", "These states are calculated without spin–orbit coupling, which would split Ba 5p.", "The remaining notes are on the crystal's structure and ground state.", "Without a U, r²SCAN can turn an insulating oxide or halide with moments into a metal.", "r²SCAN can give a metal moments that are too large, or that the real one lacks, and can choose the wrong order."], "caution": "The crystal's structure or ground state is in some doubt; see the notes after the results.", "structure": {"cell": {"a": 4.032, "c": 21.226}, "sites": [["Ba", "2a", 0, 0, 0], ["Ba", "4e", 0, 0, 0.1833], ["Ru", "4e", 0, 0, 0.4051], ["O", "2b", 0, 0, 0.5], ["O", "4e", 0, 0, 0.3112], ["O", "8g", 0, 0.5, 0.095]], "relaxed_in": "r²SCAN", "starting_structure": "a calculated one, made by putting other elements into a structure from the Materials Project or the Crystallography Open Database and relaxing it with the learned potential PET-OMat"}, "values": {"filled_shells": {"Ba 5p": {"electrons_per_atom": 5.9, "centre_eV": -12.36, "lower_mark_eV": -12.8, "upper_mark_eV": -10.8}, "Ru 4d": {"electrons_per_atom": 5.9, "centre_eV": -4.05, "lower_mark_eV": -7.0, "upper_mark_eV": -0.7}, "O 2p": {"electrons_per_atom": 5.0, "centre_eV": -4.02, "lower_mark_eV": -6.6, "upper_mark_eV": -1.9}}, "states_at_the_fermi_level_per_eV_per_atom": 0.17, "mean_states_per_eV_per_atom_in_ranges_from_the_fermi_level": {"−1.5 to 0 eV": 0.34, "−0.3 to 0 eV": 0.15, "0 to 0.3 eV": 0.37, "0 to 1.5 eV": 0.32}, "shares_at_the_fermi_level_percent": {"Ru 4d": 66, "O 2p": 28, "Ba 5d": 3, "the rest": 3}, "states_at_the_fermi_level_per_eV_per_atom_of_its_element": {"Ba 5d": 0.021, "Ru 4d": 0.67, "O 2p": 0.08}}, "ground_state": {"method": "r²SCAN", "program": "our DFT code", "energy_above_hull_meV_per_atom": 10, "magnetic_order": "ferromagnetic", "kind_of_order_is_decided_in_this_method": false}, "notes_on_the_results": {"notes": ["Within 1.5 eV of the Fermi level the density of states, per eV and atom and averaged over about 0.1 eV, is highest (0.56) at −1.20 eV. It stays above half of that from −1.43 to −0.58 eV. Within 1.5 eV of the Fermi level it is lowest (0.13) at +1.35 eV.", "The remaining notes are on the crystal's structure and ground state.", "The magnetic order is undecided, since the lowest states are too close to rank with confidence.", "The ground state leaves out spin–orbit coupling, which is strong on Ru, and can change or remove the moments, and with them the order and any gap."]}, "run_times": {"this_property": ["Our DFT code, r²SCAN single point with density of states, 2 runs (12 atoms, 9×9×9 k-mesh, 17×17×17 k-mesh for the density of states, spin-polarised): 72 to 75 s each on 16 vCPUs (AMD EPYC).", "Of these, the runs added for the analysis of the shells (methods run: r²SCAN) used 19 vCPU-minutes.", "Of these, the runs added for the analysis of the Fermi level (methods run: r²SCAN) used 20 vCPU-minutes.", "A calculation may also rest on runs that weren't added for it."]}}